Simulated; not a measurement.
{"series": "Loss of iBu from MH(iBu) as a radical, in the gas", "what_changes": "the central atom, M", "about": "These values are gathered from the members' own records, and the series may have further members that aren't given here. A pair of members is compared in the methods that have both. The methods disagree on it if two put it in opposite orders, each by more than any stated margin, and it's otherwise too close to tell if one is within that margin. Signs are counted likewise. A percentage is null where the mean size is within the margin. Agreement between methods doesn't show that they're right.", "quantities": [{"quantity": "the reaction's enthalpy at 298 K, in kJ/mol", "methods_and_checks": ["Single points, in Gaussian bases, on PBE0-D3(BJ) structures, with shared vibrational and spin–orbit terms. CCSD(T) is in a triple-zeta basis, with MP2's correction to quadruple zeta. A member may never have been made. The check that follows covers only the members that are marked as within it. On 36 measured main-group bond enthalpies (nearly all to H, halogens or alkyls, and none of them to Ga or In), ωB97M-V is off by a mean of 10 kJ/mol (3.1%), and passes the marks that were set beforehand."], "members": [{"member": "ZnH(iBu)", "note": "Bonds like this one missed the check: ωB97M-V puts the first bonds of ZnEt2, CdMe2 and HgMe2 15 to 26% over their measured values, and CCSD(T) is high too.", "ωB97M-V": 291.8, "PBE0-D3(BJ)": 277.0, "r²SCAN-D4": 268.6, "ωB97M(2)": 299.3, "CCSD(T)": 311.2}, {"member": "SeH(iBu)", "note": "It's within the check.", "ωB97M-V": 259.9, "PBE0-D3(BJ)": 260.5, "r²SCAN-D4": 245.4, "ωB97M(2)": 270.8, "CCSD(T)": 265.7}, {"member": "TeH(iBu)", "note": "It's within the check. TeH has a degenerate ground state, whose spin–orbit lowering (about 22 kJ/mol to first order) is treated only roughly, and may be missed in part or wholly. Every method shares that error.", "ωB97M-V": 212.5, "PBE0-D3(BJ)": 214.1, "r²SCAN-D4": 196.7, "ωB97M(2)": 223.4, "CCSD(T)": 220.2}], "agreement": {"margin": 4.0, "all methods": {"on_each_member's_sign": {"agree": 3, "disagree": 0}, "on_each_pair's_order": {"agree": 3, "disagree": 0}}, "PBE0-D3(BJ) against ωB97M-V": {"on_each_member's_sign": {"agree": 3, "disagree": 0}, "on_each_pair's_order": {"agree": 3, "disagree": 0}, "mean_difference": -4.2, "mean_absolute_difference_as_percent_of_the_mean_size": 2.2, "mean_absolute_difference_in_changes_between_members_as_percent_of_their_mean_size": 20.7}, "r²SCAN-D4 against ωB97M-V": {"on_each_member's_sign": {"agree": 3, "disagree": 0}, "on_each_pair's_order": {"agree": 3, "disagree": 0}, "mean_difference": -17.8, "mean_absolute_difference_as_percent_of_the_mean_size": 7.0, "mean_absolute_difference_in_changes_between_members_as_percent_of_their_mean_size": 11.0}, "ωB97M(2) against ωB97M-V": {"on_each_member's_sign": {"agree": 3, "disagree": 0}, "on_each_pair's_order": {"agree": 3, "disagree": 0}, "mean_difference": 9.77, "mean_absolute_difference_as_percent_of_the_mean_size": 3.8, "mean_absolute_difference_in_changes_between_members_as_percent_of_their_mean_size": 4.3}, "CCSD(T) against ωB97M-V": {"on_each_member's_sign": {"agree": 3, "disagree": 0}, "on_each_pair's_order": {"agree": 3, "disagree": 0}, "mean_difference": 11.0, "mean_absolute_difference_as_percent_of_the_mean_size": 4.3, "mean_absolute_difference_in_changes_between_members_as_percent_of_their_mean_size": 17.2}}}, {"quantity": "the length of the bond that breaks, in Å", "methods_and_checks": ["Relaxed in PBE0-D3(BJ), in the DFT code. On 33 measured gas-phase bond lengths, PBE0-D3(BJ) is off by a mean of 0.009 Å (0.5%), and passes the marks that were set beforehand."], "members": [{"member": "ZnH(iBu)", "PBE0-D3(BJ)": 1.944}, {"member": "SeH(iBu)", "PBE0-D3(BJ)": 1.957}, {"member": "TeH(iBu)", "PBE0-D3(BJ)": 2.161}]}]}